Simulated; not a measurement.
{"formula": "Ti5Re4Ga", "space_group": "P4/mmm", "property": "relaxed structure and formation energy", "method": {"name": "r²SCAN", "program": "our DFT code", "known_error": "On alloys and other crystals with few anions or none in our tests, it missed measured formation enthalpies by 0.05 eV per atom and volumes by 1.5% on average. Its competing phases and elements may have used any of our builds. Put on one zero, their energies agreed within 0.13 meV per atom in nine of ten, but about one magnetic run in fifty ended in another state."}, "notes": ["A learned potential took the relaxation's first steps, and DFT finished it. No distortion of lower symmetry was looked for, except any that an order of spins or orbitals brings, so the crystal may be unstable against one.", "The values with spin–orbit coupling rest on a further run, with no atom moved. All the others leave it out. In our tests on six compounds, our DFT code and VASP differed by 0.01 eV per atom on average in the coupling's effect on the formation energy.", "The hull is built from a list of measured and predicted phases of these elements, in the same method. Most of those were relaxed by a learned potential and then loosely by DFT, which in a few left the potential's cell as it was.", "In our tests the cohesive energies of 22 transition metals missed by 0.4 eV per atom on average, and a compound carries its elements' errors in proportion.", "The states at the Fermi level are averaged over about 0.1 eV.", "A label such as Ti1 counts that element's sites, in the structure's order.", "The formation energy is relative to ω-Ti (lower in r²SCAN than its usual form), hcp Re and α-Ga.", "Our list of phases has no other structure of this formula, so none was compared."], "structure": {"cell": {"a": 3.144, "c": 15.292}, "sites": [["Ti", "1a", 0, 0, 0], ["Ti", "2g", 0, 0, 0.2005], ["Ti", "2g", 0, 0, 0.3952], ["Re", "2h", 0.5, 0.5, 0.1009], ["Re", "2h", 0.5, 0.5, 0.3043], ["Ga", "1d", 0.5, 0.5, 0.5]], "relaxed_in": "r²SCAN", "before_relaxation": {"source": "a calculated one from the Alexandria database", "space_group": "P4/mmm", "cell": {"a": 3.16, "c": 15.347}, "sites": [["Ti", "1a", 0, 0, 0], ["Ti", "2g", 0, 0, 0.2005], ["Ti", "2g", 0, 0, 0.3956], ["Re", "2h", 0.5, 0.5, 0.1007], ["Re", "2h", 0.5, 0.5, 0.3037], ["Ga", "1d", 0.5, 0.5, 0.5]]}}, "values": {"formation_energy_eV_per_atom": -0.496, "energy_above_hull_meV_per_atom": 24, "cohesive_energy_eV_per_atom": 6.14, "band_gap_eV": 0.0, "states_at_fermi_level_per_eV_per_atom": 0.63, "unenhanced_sommerfeld_coefficient_mJ_per_K2_per_mol_of_atoms": 1.48, "density_g_per_cm3": 11.58, "volume_Å3_per_atom": 15.11, "magnetic_order": "none", "formation_energy_with_spin_orbit_eV_per_atom": -0.48, "band_gap_with_spin_orbit_eV": 0.0, "states_at_fermi_level_with_spin_orbit_per_eV_per_atom": 0.58, "dimensions_of_bonding": 3, "is_polar": false, "nearest_neighbours_Å": {"Ti–Re": 2.62, "Ti–Ga": 2.74}, "neighbours": {"Ti1": "8 Re at 2.71 Å and 6 Ti (2 at 3.07 and 4 at 3.14 Å)", "Ti2": "8 Re (4 at 2.69 and 4 at 2.73 Å) and 6 Ti (1 at 2.98, 1 at 3.07 and 4 at 3.14 Å)", "Ti3": "4 Re at 2.62 Å, 4 Ga at 2.74 Å and 6 Ti (1 at 2.98, 4 at 3.14 and 1 at 3.20 Å)", "Re1": "8 Ti (4 at 2.69 and 4 at 2.71 Å) and 6 Re (1 at 3.09, 1 at 3.11 and 4 at 3.14 Å)", "Re2": "8 Ti (4 at 2.62 and 4 at 2.73 Å), 1 Ga at 2.99 Å and 5 Re (1 at 3.11 and 4 at 3.14 Å)", "Ga": "8 Ti at 2.74 Å, 2 Re at 2.99 Å and 4 Ga at 3.14 Å"}, "lowest_mixture_of_other_formulas": [{"formula": "Ti3Re2Ga", "space_group": "P4/mmm", "share_of_atoms": 0.6, "formation_energy_eV_per_atom": -0.55, "structure_is_from": "OQMD"}, {"formula": "TiRe", "space_group": "Imma", "share_of_atoms": 0.4, "formation_energy_eV_per_atom": -0.476, "structure_is_by_analogy": true}], "energy_above_that_mixture_meV_per_atom": 24}, "notes_on_the_results": {"notes": ["The TiRe in the mixture lies 49 meV per atom below a measured form, which is in space group Pm-3m (COD 1523516).", "The relaxed crystal is itself among the listed phases, one from Alexandria.", "No lower state came from starting with parallel or opposed spins."]}, "run_times": {"relaxation_and_ground_state": ["The learned potential PET-MAD, first guess at the structure, which DFT may not use (10 atoms): 9 s on 4 vCPUs (Intel Xeon).", "Our DFT code, r²SCAN single point, 7 runs (10 atoms): from 13 s to 36 s (both of those: 256 k-points, spin-polarised, light settings) on 4 vCPUs (Intel Xeon), summing to 2.1 min.", "Our DFT code, r²SCAN single point, 4 runs (20 atoms, 128 k-points, spin-polarised, light settings): 11 to 23 s each on 16 vCPUs (Intel Xeon), summing to 67 s.", "Our DFT code, r²SCAN relaxation (10 atoms, 288 k-points, 4 steps): 7 s on 16 vCPUs (Intel Xeon).", "Our DFT code, r²SCAN single point with band energies (10 atoms, 324 k-points, bands at 162 k-points): 13 s on 16 vCPUs (Intel Xeon).", "Our DFT code, r²SCAN single point with density of states (10 atoms, 162 k-points, 1,296-point k-mesh for the density of states): 24 s on 4 vCPUs (Intel Xeon).", "Our DFT code, r²SCAN+SOC single point with density of states (10 atoms, 162 k-points, 1,296-point k-mesh for the density of states): 50 s on 16 vCPUs (Intel Xeon).", "Together these used 47 vCPU-minutes."]}}